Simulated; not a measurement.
{"formula": "MnV4Se8", "space_group": "F-43m", "property": "surface energy and band edges", "of": {"face": "(1 0 0)", "termination": "2 Se, with 2 Se at 0.10 Å and 2 V at 0.28 Å beneath it as cut"}, "method": {"name": "r²SCAN on a slab, with HSE06 for the band edges that are marked so", "program": "dft", "known_error": "Magnets with a gap are untested, and on ten faces of other crystals ionisation energies were on average 0.8 eV too low in r²SCAN and 0.4 eV off in HSE06, and up to 1.7 and 1.1 too low."}, "notes": ["The slab was started in the crystal's magnetic order, and no other was tried at the face.", "The band edges are the crystal's own, and leave out the face's states in the gap.", "The moments are sizes, for each element's outermost atoms, however deep those lie. Each is within a sphere whose radius is about 0.4 of its atom's shortest bond, so a change in that bond at the face changes the value by that alone.", "The cut breaks 7.5 V–Se (2.65 Å) bonds per nm², for the two new faces together.", "The slab's atoms weren't shaken in DFT, so any distortion that orders the orbitals at the face may have been missed. In our tests with a U on six faces whose ions have a choice of orbitals, shaking lowered two surface energies, by 12 and 23%.", "The slab is bare and stoichiometric. A learned potential (PET-OMat) chose its cut and starting positions, from which r²SCAN relaxed it, with its middle held. A reconstruction may have been missed.", "The remaining notes are on the crystal's structure and ground state.", "r²SCAN can choose the wrong magnetic order, or give one to a crystal that really has none."], "caution": "Some of these results are doubtful; see the notes after them.", "structure": {"cell": {"a": 10.332}, "sites": [["Mn", "4a", 0, 0, 0], ["V", "16e", 0.3902, 0.3902, 0.3902], ["Se", "16e", 0.137, 0.137, 0.137], ["Se", "16e", 0.6271, 0.6271, 0.6271]], "relaxed_in": "r²SCAN", "starting_structure": "a calculated one from the Alexandria database", "slab": {"atoms": 39, "thickness_A": 15.5, "surface_cell": {"a": 7.31, "b": 7.31, "gamma": 90.0}}}, "values": {"surface_energy_J_per_m2": 0.31, "ionisation_energy_eV": 5.53, "electron_affinity_eV": 5.15, "ionisation_energy_hse06_eV": 5.92, "electron_affinity_hse06_eV": 4.88, "gap_at_face_eV": 0.21, "empty_surface_states_below_conduction_bottom_eV": 0.17, "tensile_surface_stress_averaged_over_directions_N_per_m": 1.3, "outer_atoms_move_out_from_slab_middle_A": {"Se": 0.16}, "moment_within_spheres_of_topmost_atoms_μB": {"V": 1.41, "Mn": 4.18}, "their_moment_within_spheres_in_the_crystal_μB": {"V": 1.64, "Mn": 4.08}}, "ground_state": {"method": "r²SCAN", "program": "dft", "energy_above_hull_meV_per_atom": 0, "magnetic_order": "ferromagnetic"}, "notes_on_the_results": {"notes": ["Those differ slightly, which adds to the error of any difference between the runs, and can by itself fail a check.", "The remaining notes are on the crystal's structure and ground state.", "Without a U, the gap in r²SCAN of a compound with moments on an open d shell can be several times too narrow."]}, "run_times": {"this_property": ["The learned potential PET-OMat, first guess at the structure, which DFT may not use (13 atoms): 8 s on 4 vCPUs (AMD EPYC).", "The learned potential PET-OMat, screening and relaxations of candidate slabs, 3 runs (at most 96 atoms): from 62 s (1 face) to 2.2 min (7 faces) on 16 vCPUs, summing to 4.7 min.", "r²SCAN relaxation in a fixed cell, 6 runs (spin-polarised, cell with vacuum): from 47 s (26 atoms, 16 k-points, 5 steps) to 2.0 min (65 atoms, 12 k-points, 5 steps) on 16 vCPUs, summing to 7.1 min.", "r²SCAN single point, 10 runs (spin-polarised): from 36 s (26 atoms, 16 k-points, cell with vacuum) to 2.6 min (39 atoms, 64 k-points, cell with vacuum) on 16 vCPUs (Intel Xeon), summing to 14 min.", "r²SCAN single point, 5 runs (spin-polarised): from 30 s (13 atoms, 112 k-points) to 2.0 min (13 atoms, 120 k-points) on 4 vCPUs, summing to 5.5 min.", "r²SCAN single point with band energies, 2 runs (spin-polarised, cell with vacuum): 67 s (39 atoms, 16 k-points, bands at 10 k-points) and 6.6 min (65 atoms, 12 k-points, bands at 14 k-points) on 16 vCPUs (Intel Xeon).", "r²SCAN single point with band energies, 2 runs (13 atoms, bands at 1 k-point, spin-polarised): 12 s (3×3×3 k-mesh) and 17 s (4×4×4 k-mesh) on 4 vCPUs (AMD EPYC).", "HSE06 single point with band energies (13 atoms, 3×3×3 k-mesh, bands at 1 k-point, spin-polarised): 52 s on 16 vCPUs (Intel Xeon).", "HSE06 single point, 3 runs (spin-polarised, cell with vacuum): from 11 min (26 atoms, 9 k-points) to 19 min (39 atoms, 6 k-points) on 16 vCPUs (Intel Xeon), summing to 47 min.", "r²SCAN relaxation in a fixed cell (26 atoms, 16 k-points, spin-polarised, cell with vacuum, 5 steps): 2.9 min on 16 vCPUs (AMD EPYC).", "Together these used 23 vCPU-hours.", "These runs were for 3 cuts of its faces together."]}}